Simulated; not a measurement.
{"material": "amorphous Ge₃₇Sb₃₃Se₃₀", "family": "selector and phase-change alloys", "design": {"base": "Ge", "second": "Se", "second_percent": 30, "third": "Sb", "third_percent": 33, "fourth": null, "fourth_percent": 0}, "nominal_atomic_percent": {"Ge": 37.0, "Sb": 33.0, "Se": 30.0}, "method": "One cell of this glass, which learned potentials quenched from the melt and DFT then relaxed. One cell's values scatter about the glass's. The melts were cooled under a load, which was chosen to bring six trial glasses near their measured densities. So fast a quench leaves more disorder than a real glass has, and the composition may really crystallise or unmix. VASP then calculated the cells in r²SCAN+rVV10 at one k-point, without spin. A cell counts as relaxed if no force is over 0.15 eV/Å. A learned potential proposes how the ions follow a strain or a field, and directions in which it slides are pinned. That can leave one cell's modulus a fifth too high. The moduli are Voigt's averages, an upper bound. Neighbours are counted within 0.4 Å of the sum of their covalent radii but not across four-membered rings, and their means are over the atoms. The mean bond length averages each kind of bond's median. The formation energy is from the elements' crystals and molecules, whose runs had their own cutoff and k-meshes, with no correction. The electrons' responses are plain r²SCAN's. The spectrum is of independent electrons on a finer mesh, with the empty bands raised by HSE06's shift. Tauc's line is fitted where α is 100,000 to 400,000 per cm. The index is at 1550 nm, from that spectrum alone. The index leaves out the defects' absorption, below the Tauc gap or under 0.25 eV in r²SCAN. A nearly gapless cell's index can be a fifth from the others'.", "check_against_measurements": {"summary": "Against measurements on chalcogenide films and glasses, this method's mean error, and its root-mean-square error in a change, were: density 3% low and 4% (32 cases, and 1 with no value); Young's modulus 14% low and 20% (32 cases); index 7% high and 11% (18 cases); dielectric constant κ 4% high and 24% (8 cases, and 2 with no value); Tauc gap 22% low and 29% (27 cases). Over amorphous materials of all sorts, they were 1% high and 2% for 50 bond lengths, and 1% high and 13% for 53 coordination numbers. Between like materials the Tauc gap did no better than predicting no change. There were too few cases to judge dielectric constant κ. No formation energy or thermal conductivity was compared.", "properties": {"density": {"bar": "met", "least_change_taken_as_resolved": "10%"}, "Young's modulus": {"bar": "missed, with an error in a change of 20%, against a bar of 13% and 44% for predicting no change", "least_change_taken_as_resolved": "22%"}, "refractive index": {"bar": "missed, with an error in a change of 11%, against a bar of 3.5% and 22% for predicting no change", "least_change_taken_as_resolved": "13%"}, "mean bond length": {"bar": "missed, with an error in a change of 2.7% among films, against a bar of 2% and 22% for predicting no change", "least_change_taken_as_resolved": "4%"}, "mean coordination number": {"bar": "missed, with an error in a change of 13% (15% among films), against a bar of 10% and 69% for predicting no change", "least_change_taken_as_resolved": "17%"}}, "failed": {"Tauc gap, between like materials": "an error in a change of 29%, against a bar of 9% and 24% for predicting no change"}}, "atoms_in_the_cell": {"Ge": 38, "Sb": 34, "Se": 31}, "density_g_per_cm3": 5.421, "youngs_modulus_gpa": 35.589, "mean_coordination": 3.204, "mean_bond_length_angstrom": 2.624, "formation_energy_ev_per_atom": 0.003, "refractive_index": 5.011, "bulk_modulus_gpa": 27.377, "shear_modulus_gpa": 13.866, "hse06_gap_between_levels_at_gamma_ev": 0.614, "failures": ["It gave no response to a field. Its gap in r²SCAN is under 0.25 eV, which is too narrow for a finite field."], "structure_from_the_learned_potential": {"cubic_cell_side_angstrom": 14.209, "positions_angstrom": {"Ge": [[1.718, 6.878, 13.739], [3.585, 12.366, 7.608], [6.366, 5.512, 9.548], [12.951, 4.5, 2.05], [1.544, 8.875, 12.303], [0.556, 9.77, 1.474], [13.7, 1.977, 13.459], [11.628, 13.877, 11.165], [13.648, 11.544, 2.821], [2.112, 10.606, 13.911], [6.288, 3.056, 2.973], [10.762, 11.658, 10.362], [12.825, 8.776, 4.984], [7.557, 14.138, 3.986], [5.765, 10.057, 4.251], [3.731, 1.701, 12.622], [6.887, 11.076, 6.224], [2.969, 0.309, 0.291], [6.32, 1.579, 0.895], [12.147, 0.805, 2.752], [10.064, 2.075, 2.182], [1.423, 2.717, 12.03], [13.395, 8.502, 11.9], [9.478, 10.065, 4.13], [13.139, 5.685, 5.834], [0.934, 1.063, 10.149], [3.902, 7.215, 0.568], [1.701, 12.901, 13.107], [10.944, 3.894, 0.752], [4.887, 8.627, 7.905], [3.677, 11.288, 3.452], [2.616, 1.799, 4.296], [13.855, 2.228, 1.685], [8.024, 12.956, 11.772], [4.509, 0.134, 10.869], [10.227, 10.209, 12.221], [1.364, 3.755, 7.197], [2.054, 1.932, 1.92]], "Sb": [[3.673, 5.513, 10.095], [13.442, 11.303, 5.58], [5.031, 0.396, 6.792], [11.669, 12.722, 1.46], [3.129, 8.41, 10.084], [0.784, 7.26, 4.493], [13.29, 13.559, 13.295], [9.183, 9.876, 6.752], [8.563, 2.776, 4.319], [5.421, 7.673, 5.389], [13.928, 7.037, 1.421], [5.904, 1.747, 9.234], [5.246, 13.334, 1.015], [0.096, 11.081, 8.451], [8.065, 7.175, 6.462], [2.268, 12.911, 10.414], [1.127, 13.868, 5.368], [5.71, 8.927, 12.096], [13.174, 7.167, 9.617], [3.609, 5.67, 2.784], [9.228, 5.617, 3.763], [8.58, 7.983, 12.124], [8.272, 4.967, 11.438], [8.794, 5.364, 0.844], [0.679, 5.394, 11.703], [9.363, 3.741, 7.763], [12.476, 6.244, 13.097], [8.768, 1.133, 8.931], [9.397, 1.193, 11.762], [11.153, 12.896, 6.203], [12.699, 1.031, 5.35], [4.6, 9.803, 0.472], [1.053, 8.376, 8.021], [11.593, 3.303, 12.462]], "Se": [[5.6, 10.98, 8.28], [1.254, 13.136, 2.864], [8.565, 0.643, 0.926], [11.309, 8.908, 3.089], [2.039, 1.617, 8.046], [2.333, 9.097, 2.987], [2.913, 10.882, 5.795], [11.679, 4.429, 4.209], [3.057, 5.385, 7.511], [7.42, 13.46, 6.425], [5.323, 6.451, 12.889], [4.575, 3.202, 4.664], [8.504, 11.84, 9.65], [10.056, 5.396, 9.611], [6.202, 5.408, 2.503], [6.845, 4.402, 7.42], [12.369, 10.158, 13.298], [5.639, 12.635, 12.136], [7.615, 9.808, 2.69], [7.023, 7.837, 8.995], [13.36, 4.313, 7.873], [12.843, 0.74, 9.388], [9.929, 12.487, 3.898], [5.88, 2.786, 13.079], [9.59, 7.744, 0.285], [11.674, 7.443, 6.645], [8.829, 11.577, 13.582], [5.076, 13.811, 3.64], [2.898, 3.953, 0.933], [1.097, 3.649, 4.832], [11.898, 10.168, 8.907]]}}, "structure_relaxed_by_dft": {"cubic_cell_side_angstrom": 14.2, "positions_angstrom": {"Ge": [[1.816, 6.614, 13.855], [3.631, 12.434, 7.625], [6.563, 5.784, 9.747], [12.835, 4.445, 2.134], [1.557, 8.663, 12.453], [0.423, 9.692, 1.496], [13.663, 2.03, 13.542], [11.508, 13.961, 11.154], [13.386, 11.422, 2.816], [1.947, 10.545, 13.949], [6.331, 2.764, 3.1], [10.692, 12.032, 9.652], [12.693, 8.679, 5.095], [7.566, 13.696, 3.789], [5.654, 10.132, 4.141], [3.694, 1.637, 12.628], [6.773, 10.991, 6.196], [2.875, 0.238, 0.267], [6.314, 1.527, 0.903], [12.068, 0.796, 2.754], [9.965, 2.048, 2.23], [1.424, 2.64, 12.098], [13.519, 8.446, 11.554], [9.409, 10.07, 4.075], [13.116, 5.511, 5.836], [0.938, 1.088, 10.138], [3.977, 7.125, 0.759], [1.577, 12.829, 13.041], [10.741, 3.983, 0.894], [4.928, 8.395, 7.92], [3.48, 11.409, 3.356], [2.776, 1.497, 4.289], [13.832, 2.235, 1.771], [8.0, 13.077, 11.841], [4.531, 0.131, 10.843], [10.363, 10.444, 11.581], [1.424, 3.786, 7.254], [2.038, 1.842, 1.963]], "Sb": [[3.832, 5.574, 10.379], [13.271, 11.244, 5.655], [5.15, 0.414, 6.835], [11.507, 12.774, 1.394], [3.236, 8.455, 10.383], [0.787, 7.242, 4.797], [13.167, 13.623, 13.299], [9.108, 9.762, 6.679], [8.488, 2.108, 4.45], [5.382, 7.721, 5.254], [13.925, 6.853, 1.372], [6.012, 1.849, 9.235], [5.143, 13.334, 1.126], [0.068, 10.894, 8.379], [8.045, 7.122, 6.097], [2.261, 12.894, 10.351], [0.943, 13.799, 5.429], [5.573, 9.033, 12.164], [13.257, 7.254, 9.095], [3.72, 5.471, 3.07], [8.83, 5.547, 3.728], [8.753, 8.263, 12.186], [8.658, 5.318, 11.457], [8.915, 5.921, 0.841], [0.961, 5.244, 11.664], [9.416, 3.907, 7.69], [12.575, 6.255, 12.988], [8.878, 1.293, 8.908], [9.273, 1.357, 11.809], [11.026, 12.855, 6.364], [12.494, 1.019, 5.406], [4.411, 9.801, 0.536], [1.418, 8.359, 7.774], [11.57, 3.435, 12.601]], "Se": [[5.484, 10.86, 8.261], [1.083, 13.075, 2.941], [8.595, 0.657, 0.778], [11.327, 8.996, 3.09], [2.11, 1.641, 8.082], [2.146, 9.103, 3.068], [2.784, 11.085, 5.774], [11.621, 4.42, 4.228], [3.078, 5.445, 7.766], [7.405, 13.346, 6.354], [5.498, 6.547, 13.06], [4.552, 3.171, 4.679], [8.257, 12.28, 9.606], [10.241, 5.603, 9.447], [6.352, 5.117, 2.467], [6.826, 4.464, 7.671], [12.468, 10.212, 12.767], [5.635, 12.69, 12.283], [7.568, 9.884, 2.601], [7.169, 8.016, 9.051], [13.338, 4.142, 7.876], [12.801, 0.993, 9.475], [9.96, 12.498, 3.925], [5.821, 2.751, 13.081], [10.376, 7.943, 0.061], [11.444, 7.202, 6.538], [8.998, 11.492, 13.333], [4.707, 13.946, 3.693], [3.081, 3.845, 1.109], [1.288, 3.752, 4.911], [12.058, 9.635, 8.929]]}}, "run_times": ["melt and quench on a learned NEP in LAMMPS, and an anneal on PET-MAD-S 1.6, 6 runs (97 to 103 atoms): 956 to 1,255 s each on 4 vCPUs (AMD EPYC).", "r²SCAN+rVV10 relaxation in VASP, 6 runs (97 to 103 atoms): 466 to 1,621 s each on 16 vCPUs (AMD EPYC, Intel Xeon).", "a step, with no result, 4 runs: 59 to 5,056 s each on 16 vCPUs (AMD EPYC, Intel Xeon).", "r²SCAN+rVV10 elastic constants in VASP, 6 runs (97 to 103 atoms): 601 to 1,697 s each on 16 vCPUs (AMD EPYC, Intel Xeon).", "HSE06 levels in VASP, 4 runs (97 to 103 atoms): 131 to 219 s each on 16 vCPUs (AMD EPYC, Intel Xeon).", "r²SCAN optical spectrum in VASP, 4 runs (97 to 103 atoms): 384 to 558 s each on 16 vCPUs (AMD EPYC)."]}